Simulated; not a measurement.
{"step": "CH2CHCO* + O* → CHCHCO* + OH*", "face": "Ni(111)", "about": "Part of a network of reactions for the thermal atomic layer deposition of Ni on itself. The slab was cut from the crystal at rev-vdW-DF2's lattice (a = 3.497 Å), and is 6.1 Å thick, with its lowest 50% of atoms held. It's a magnet in rev-vdW-DF2, with up to 0.7 μB on an atom, and the learned potentials that proposed its structures take no spin. In rev-vdW-DF2's tests of this slab with Cl, CO and an adatom, a finer k-mesh than the energies' moved an energy of adsorption by up to 0.01 eV (0.8%), a wider cell (where the site was the same) by 0.007 eV (0.4%), and more held layers by 0.01 eV (0.6%), where the percentages are of those energies' mean size. r²SCAN+rVV10 makes the clean slab a stronger magnet than rev-vdW-DF2 does (0.81 μB an atom against 0.65), and can stand apart on it: counted from CH₄ and H₂, it puts a C atom 0.48 eV higher, against at most 0.13 on the pure metals without spin.", "method": "Plane-wave PAW DFT in our DFT code. rev-vdW-DF2 made the structures and vibrations, from starts that learned potentials proposed, and r²SCAN+rVV10, optB88-vdW and RPBE are single points on those structures. optB88-vdW is close kin to rev-vdW-DF2, so their agreement shows little, and RPBE has no dispersion, so it binds large fragments too weakly. A star marks what is adsorbed. Each fragment is alone in its cell on a clean face, where a film that grows is crowded and rough. Energies are electronic, with no zero-point energy unless they say so. The slab is Ni64, with its lowest 32 atoms held, in a cell of 0.85 nm² by 22.5 Å, with a dipole correction. Its k-mesh is 2×2 shifted for structures and 3×3 shifted for energies, which are extrapolated from a Gaussian smearing of 0.2 eV. Each energy had a search for lower electronic states. rev-vdW-DF2's also tested for a magnet, and the other methods have spin only where it found one. Wavenumbers are with the slab held still, so by the reduced mass the stretch of a bond to one of its atoms is too low, by up to about half where that atom is much the lighter. Reactants and products are each at their lowest found, and apart, from runs that aren't among those timed here. Atoms count as bonded within 1.22 times the sum of their covalent radii plus 0.1 Å, and hollows of different stacking aren't told apart.", "search": "The learned potential PET-MAD began 18 scans and 40 guesses with the bonds half made, and refined the lowest, which it also tried at 24 other places. Another learned potential climbed from 32 copies of the lowest tops. DFT tried 4 of the lowest paths, and a lower one may exist. Moves between sites and conformers are taken to be faster than the step. One calculator jumped between all these structures, which is the likely cause of any warning on its trajectory's energy.", "known_errors": ["Against 15 barriers of small molecules on Ru, Rh, Ir and NiAl, derived from measurements (three are those of functionals that match molecular beams, one of them RPBE), the mean absolute error was 0.41 eV (46% of the mean size) in rev-vdW-DF2, 0.50 (55%) in r²SCAN+rVV10, 0.35 (39%) in optB88-vdW and 0.16 (18%) in RPBE. On average rev-vdW-DF2 put the 7 from the gas 0.56 eV (77%) too low, the 5 splittings on the surface 0.29 eV (31%) too low and the 3 recombinations 0.28 eV (22%) too high. In rev-vdW-DF2, 29 differences between them of over 0.2 eV (0.87 on average) were 58% off, and 86% had the right sign. So rev-vdW-DF2 missed our pass mark (0.2 eV and 25%, with differences under 50% off and 85% right in sign). RPBE met it. Trends between faces are barely tested. No measured case had a halogen, a precursor or a large ligand, or was on Mo or a silicide.", "A random 162 steps were searched again on PET-MAD alone, about three times as hard and from another seed. In rev-vdW-DF2 its top was over 0.1 eV lower (about 14% of a typical barrier) in 24, and that much higher in 11. Only 10 of the lower ones were converged saddles that lead to the products, and those were at most 0.5 eV lower.", "As a test of the program alone, VASP made r²SCAN+rVV10 single points on the same structures for 1099 steps of smaller fragments without spin. Its barriers differed from our DFT code's by a mean 0.004 eV (0.6% of their mean size), and by at most 0.03."], "outcome": "The top is a saddle that was converged on DFT's forces, with a negative curvature along its mode. DFT relaxations from its two sides gave the structures before and after it. Those could stop at 0.05 eV/Å, so either may be a shelf and no true minimum.", "top_above_the_reactants_eV": {"rev-vdW-DF2": 1.2, "r²SCAN+rVV10": 1.2, "optB88-vdW": 1.23, "RPBE": 1.2, "range": "0.03 eV, 2% of their mean size (0.03 eV without RPBE)"}, "reaction_energy_eV": {"rev-vdW-DF2": 0.06, "r²SCAN+rVV10": -0.16, "optB88-vdW": 0.06, "RPBE": 0.09, "range": "0.25 eV, of values near zero (0.22 eV without RPBE)", "signs": "differ"}, "rates": {"about": "By transition-state theory, at kT/h over the highest in free energy of the top and the two sides, with no tunnelling, diffusion or count of equivalent paths. Where two fragments meet, a constant is per site, and is to be multiplied by both coverages. The adsorbate's atoms vibrate harmonically on a rigid slab, with imaginary modes and those under 50 cm⁻¹ raised to that, which understates the entropy of what is loosely bound.", "°C": [200, 300, 400], "forward": {"rev-vdW-DF2_zero_point_change_to_the_top_eV": -0.14, "rev-vdW-DF2_prefactor_over_the_top_at_300_°C_per_s": "1.1e+13", "log10_rate_constant_per_s": {"rev-vdW-DF2": [1.7, 3.7, 5.2], "r²SCAN+rVV10": [1.6, 3.7, 5.1], "optB88-vdW": [1.3, 3.4, 4.9], "RPBE": [1.6, 3.7, 5.1], "range": [0.4, 0.3, 0.3], "range_without_RPBE": [0.4, 0.3, 0.3]}}, "backward": {"rev-vdW-DF2_zero_point_change_to_the_top_eV": -0.12, "rev-vdW-DF2_prefactor_over_the_top_at_300_°C_per_s": "6.1e+12", "log10_rate_constant_per_s": {"rev-vdW-DF2": [1.9, 3.8, 5.2], "r²SCAN+rVV10": [-0.5, 1.8, 3.5], "optB88-vdW": [1.6, 3.5, 4.9], "RPBE": [2.2, 4.0, 5.3], "range": [2.7, 2.2, 1.8], "range_without_RPBE": [2.4, 2.0, 1.7]}}}, "in_rev-vdW-DF2": {"apart": {"CH2CHCO*": "C to 2 Ni; C to 1 Ni; C to 3 Ni; O to 1 Ni", "O*": "O to 3 Ni", "CHCHCO*": "C to 3 Ni (×2); C to 1 Ni; O to 1 Ni", "OH*": "O to 3 Ni"}, "along_the_path": {"before": {"eV_against_the_top_on_the_structures_mesh": -0.84, "parting_C1–H3_Å": 1.1, "forming_H3–O8_Å": 2.29, "bonded": "C to 1 Ni (×2); C to 3 Ni; O to 1 Ni; O to 3 Ni"}, "top": {"eV_against_the_top_on_the_structures_mesh": 0.0, "parting_C1–H3_Å": 1.44, "forming_H3–O8_Å": 1.28, "bonded": "C to 2 Ni; H to 1 Ni; C to 1 Ni; C to 3 Ni; O to 1 Ni; O to 3 Ni"}, "after": {"eV_against_the_top_on_the_structures_mesh": -0.79, "parting_C1–H3_Å": 2.99, "forming_H3–O8_Å": 0.98, "bonded": "C to 3 Ni (×2); C to 1 Ni; O to 1 Ni; O to 2 Ni"}}, "at_the_top": {"bonds_to_the_slab_Å": {"C1–Ni(s)": [2.0, 2.18], "H3–Ni(s)": [1.78], "C4–Ni(s)": [2.11], "C6–Ni(s)": [1.93, 2.04, 2.23], "O7–Ni(s)": [1.97], "O8–Ni(s)": [1.87, 1.88, 2.14]}, "own_bonds_Å": {"C1–H2": 1.1, "C1–C4": 1.42, "C4–H5": 1.1, "C4–C6": 1.45, "C6–O7": 1.28}, "bader_charge_e": -1.39, "bader_charges_e": {"C1": -0.38, "H2": 0.06, "H3": 0.38, "C4": -0.07, "H5": 0.07, "C6": 0.49, "O7": -1.01, "O8": -0.93}, "work_function_eV": {"clean": 5.33, "with_it": 5.1}, "d_band_centre_of_the_bonded_atoms_when_clean_eV": -1.46, "moment_of_the_cell_μB": {"clean": 41.45, "with_it": 40.19}, "largest_move_of_a_slab_atom_Å": 0.12, "wavenumbers_cm-1": "1569i 113 166 170 273 316 336 359 377 419 485 528 558 662 853 946 1088 1095 1197 1294 1339 1377 2941 3014", "structure_Å": "C1 0.00 0.00 1.68; H2 0.67 -0.64 2.29; H3 -1.29 -0.64 1.70; C4 -0.08 1.36 2.10; H5 0.54 1.75 2.91; C6 -1.04 2.28 1.53; O7 -1.21 3.47 1.98; O8 -2.38 -1.20 1.34; Ni(s) -0.95 -0.39 -0.03; Ni(s) 1.46 -0.35 0.10; Ni(s) 0.30 1.81 0.07; Ni(s) -2.21 1.80 0.07; Ni(s) -1.02 3.99 0.09; Ni(s) -2.24 -2.57 0.08; Ni(s) -3.51 -0.34 0.11"}}, "run_times": ["a search for a fragment's poses with the learned potential PET-MAD (71 atoms): 452 s on 16 vCPUs (AMD EPYC).", "a search for a step's saddles with the learned potential PET-MAD (72 atoms): 1,416 s on 16 vCPUs (AMD EPYC).", "rev-vdW-DF2 search for a saddle and its ends in our DFT code, with the learned potential PET-MAD choosing the steps, 2 runs (72 atoms): 917 to 1,228 s each on 16 vCPUs (AMD EPYC, Intel Xeon).", "rev-vdW-DF2 relaxation of a slab in our DFT code (64 atoms): 78 s on 16 vCPUs (AMD EPYC).", "rev-vdW-DF2 single point on a slab in our DFT code, with a search for lower electronic states, 3 runs (64 to 72 atoms): 145 to 168 s each on 16 vCPUs (AMD EPYC, Intel Xeon).", "r²SCAN+rVV10 single point on a slab in our DFT code, with a search for lower electronic states, 2 runs (64 to 72 atoms): 550 to 793 s each on 16 vCPUs (Intel Xeon).", "optB88-vdW single point on a slab in our DFT code, with a search for lower electronic states, 2 runs (64 to 72 atoms): 158 to 168 s each on 16 vCPUs (AMD EPYC).", "RPBE single point on a slab in our DFT code, with a search for lower electronic states, 2 runs (64 to 72 atoms): 169 to 316 s each on 16 vCPUs (AMD EPYC, Intel Xeon).", "searches for saddles and their ends with a learned potential, and not DFT (72 atoms): 19 s on one shared H100.", "rev-vdW-DF2 force constants of an adsorbate by finite differences in our DFT code, 2 runs (72 atoms): 678 to 960 s each on 16 vCPUs (Intel Xeon)."]}